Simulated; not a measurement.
{"formula": "LiBaPt2Sn2", "space_group": "P-3m1", "property": "Mössbauer parameters", "of": {"nucleus": "119Sn"}, "method": {"name": "r²SCAN", "program": "dft", "known_error": "In our tests its isomer shifts missed 27 measured ones by 0.12 mm/s on average, and its splittings were typically a quarter off, and too large for tin(II)."}, "notes": ["The parameters are for atoms at rest. Velocities are for the γ ray of 23.87 keV. The splitting has the sign of eQVzz, for the excited level's tabulated quadrupole moment Q of −132 mb (Stone, IAEA, INDC(NDS)-0833, 2021).", "The isomer shift is against CaSnO₃ or SnO₂, from the density at the nucleus by a straight line that is fitted to the measured shifts of 27 sites. How well it ranks similar crystals hasn't been tested.", "Spin–orbit coupling is left out, which can move the gradients at and beside Pt and Sn. In our tests it moved some heavy elements' by next to nothing, and Bi's in Bi₂Se₃ by over half."], "values": {"sites": {"Sn": {"isomer_shift_mm_per_s": 1.82, "quadrupole_splitting_mm_per_s": -0.72, "Vzz_1e21_V_per_m2": 8.67, "asymmetry": 0, "Vzz_axis": "along c (towards a neighbouring Pt)"}}}, "structure": {"cell": {"a": 4.607, "c": 7.773}, "sites": [["Li", "1a", 0, 0, 0], ["Ba", "1b", 0, 0, 0.5], ["Pt", "2d", "1/3", "2/3", 0.1801], ["Sn", "2d", "1/3", "2/3", 0.8281]], "relaxed_in": "r²SCAN", "starting_structure": "a calculated one from the Alexandria database"}, "ground_state": {"method": "r²SCAN", "program": "dft", "energy_above_hull_meV_per_atom": 7, "magnetic_order": "none"}, "notes_on_the_results": {"notes": ["At Sn, a coarser mesh of k-points changes the quadrupole splitting by 0.04 mm/s.", "By Löwdin's projections, Sn's valence shell holds 1.45 s and 2.87 p electrons, of which the p orbital along the axis of Vzz holds 0.91 electrons, and the two across it 0.98 each on average. These counts move charge from anions to cations, so they compare only between sites with like neighbours, and to about 0.03 electron. In our tests an imbalance of under 0.2 electron followed the gradient poorly. In a few test crystals an s electron was worth about +3.6 mm/s of shift, and a p electron −0.4."]}, "run_times": {"this_property": ["r²SCAN single point with electric field gradients (6 atoms, 3,564 k-points): 18 s on 16 vCPUs (Intel Xeon).", "r²SCAN single point with electric field gradients (6 atoms, 1,536 k-points): 32 s on 4 vCPUs (Intel Xeon).", "r²SCAN single point (6 atoms, 847 k-points): 20 s on 4 vCPUs (Intel Xeon).", "Together these used 8.3 vCPU-minutes."]}}